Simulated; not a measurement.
{"formula": "Pb3ZrTi2O9", "space_group": "Cm", "property": "relaxed structure and formation energy", "method": {"name": "r²SCAN", "program": "dft", "known_error": "On oxides and halides in our tests, it missed measured formation enthalpies by 0.07 eV per atom and volumes by 1% on average. Its competing phases and elements may have used any of our builds. Put on one zero, their energies agreed within 0.13 meV per atom in nine of ten, but about one magnetic run in fifty ended in another state."}, "notes": ["The values with spin–orbit coupling rest on a further run, with no atom moved. All the others leave it out. In our tests on four compounds of Pb, formation energies lay 0.12 eV per atom below measured enthalpies on average without the coupling, and 0.03 below with it.", "The hull is built from a list of measured and predicted phases of these elements, in the same method. Most of those were relaxed by a learned potential and then loosely by DFT, which in a few left the potential's cell as it was.", "In our tests the cohesive energies of 22 transition metals missed by 0.4 eV per atom on average, and a compound carries its elements' errors in proportion.", "Without spin–orbit coupling, which lowers free atoms of Tl, Pb, Bi and Po, the cohesive energy is too high.", "A label such as Pb1 counts that element's sites, in the structure's order.", "The formation energy is relative to fcc Pb, ω-Zr (lower in r²SCAN than its usual form), ω-Ti (lower in r²SCAN than its usual form) and O₂ molecules.", "The gap in r²SCAN is typically 20 to 30% too narrow, by our tests."], "values": {"formation_energy_eV_per_atom": -2.59, "energy_above_hull_meV_per_atom": 20, "cohesive_energy_eV_per_atom": 5.86, "band_gap_eV": 2.48, "gap_is_direct": false, "least_direct_gap_eV": 3.07, "density_g_per_cm3": 7.83, "volume_Å3_per_atom": 13.47, "magnetic_order": "none", "formation_energy_with_spin_orbit_eV_per_atom": -2.526, "band_gap_with_spin_orbit_eV": 2.45, "least_direct_gap_with_spin_orbit_eV": 3.04, "dimensions_of_bonding": 3, "is_polar": true, "nearest_neighbours_Å": {"Ti–O": 1.77, "Zr–O": 1.94, "Pb–O": 2.44}, "neighbours": {"Pb1": "8 O at 2.46 to 2.94 Å [2 more O at 3.33 Å]", "Pb2": "7 O at 2.44 to 2.85 Å [1 more O at 3.12 Å]", "Pb3": "8 O (4 at 2.48 to 2.51 and 4 at 2.84 to 2.95 Å) [4 more O at 3.41 Å]", "Zr": "6 O (1 at 1.94, 4 at 2.09 and 1 at 2.44 Å) [ZrO₆ octahedron, uneven bonds, angles 79 to 102°]", "Ti1": "6 O (5 at 1.77 to 2.05 and 1 at 2.30 Å) [TiO₆ octahedron, uneven bonds, angles 79 to 101°]", "Ti2": "5 O (1 at 1.77, 2 at 1.96 and 2 at 1.98 Å) [TiO₅ square pyramid; 1 more O at 2.65 Å]", "O1": "1 Zr at 1.94 Å, 1 Ti at 2.30 Å (Zr–O–Ti 173°) and 3 Pb (1 at 2.60 and 2 at 2.84 Å)", "O2": "1 Ti at 1.77 Å and 4 Pb (1 at 2.68, 1 at 2.84 and 2 at 2.88 Å)", "O3": "1 Ti at 1.77 Å, 1 Zr at 2.44 Å (Ti–O–Zr 180°) and 4 Pb (2 at 2.85, 1 at 2.94 and 1 at 2.95 Å)", "O4 and O6": "1 Ti at 1.93 to 1.98 Å, 1 Zr at 2.09 Å (Ti–O–Zr 158 to 159°) and 2 Pb at 2.44 to 2.64 Å", "O5": "2 Ti at 1.96 and 2.05 Å (159° apart) and 2 Pb at 2.46 and 2.48 Å"}, "shortest_distances_of_other_pairs_Å": {"Pb–Ti": 3.29, "Pb–Zr": 3.41, "Pb–Pb": 3.83, "Ti–Ti": 3.95, "Zr–Ti": 3.96}, "lowest_mixture_of_other_formulas": [{"formula": "PbTiO3", "space_group": "P4mm", "share_of_atoms": 0.667, "formation_energy_eV_per_atom": -2.544, "structure_is_from": "the Materials Project"}, {"formula": "ZrO2", "space_group": "P2_1/c", "share_of_atoms": 0.2, "formation_energy_eV_per_atom": -3.742, "structure_is_from": "the Materials Project"}, {"formula": "PbO", "space_group": "P4/nmm", "share_of_atoms": 0.133, "formation_energy_eV_per_atom": -1.248, "structure_is_from": "the Materials Project"}], "energy_above_that_mixture_meV_per_atom": 20}, "structure": {"cell": {"a": 10.277, "b": 5.603, "c": 7.035, "beta": 85.87}, "sites": [["Pb", "2a", 0, 0, 0], ["Pb", "2a", 0.3346, 0, 0.3257], ["Pb", "2a", 0.6577, 0, 0.6918], ["Zr", "2a", 0.976, 0, 0.4957], ["Ti", "2a", 0.3055, 0, 0.8242], ["Ti", "2a", 0.6511, 0, 0.1651], ["O", "2a", 0.1192, 0, 0.6615], ["O", "2a", 0.4409, 0, -0.0332], ["O", "2a", 0.7878, 0, 0.3039], ["O", "4b", 0.0345, 0.2623, 0.297], ["O", "4b", 0.1962, 0.2527, -0.0254], ["O", "4b", 0.358, 0.2449, 0.6414]], "relaxed_in": "r²SCAN", "before_relaxation": {"source": "a calculated one from the Materials Project", "space_group": "Cm", "cell": {"a": 10.151, "b": 5.738, "c": 7.054, "beta": 90.72}, "sites": [["Pb", "2a", 0, 0, 0], ["Pb", "2a", 0.3297, 0, 0.314], ["Pb", "2a", 0.6606, 0, 0.6673], ["Zr", "2a", 0.9723, 0, 0.5062], ["Ti", "2a", 0.3076, 0, 0.8379], ["Ti", "2a", 0.6429, 0, 0.1708], ["O", "2a", 0.1238, 0, 0.6994], ["O", "2a", 0.4466, 0, 0.0153], ["O", "2a", 0.7801, 0, 0.3514], ["O", "4b", 0.0347, 0.2649, 0.3381], ["O", "4b", 0.1985, 0.2493, 0.018], ["O", "4b", 0.3629, 0.2498, 0.6869]]}}, "notes_on_the_results": {"notes": ["DFT reaches this structure both by itself and after a learned potential has taken the relaxation's first steps. No distortion of lower symmetry was looked for, except any that an order of spins or orbitals brings, so the crystal may be unstable against one.", "Through its 8 O, Pb1 shares faces with 4 Pb, 1 Zr and 1 Ti, edges with 2 Ti, and corners with 3 Pb, 1 Zr and 3 Ti. Through its 7 O, Pb2 shares faces with 2 Pb and 2 Zr, edges with 2 Pb and 2 Ti, and corners with 3 Pb and 3 Ti. Through its 8 O, Pb3 shares faces with 2 Pb, 1 Zr and 2 Ti, edges with 2 Pb and 1 Ti, and corners with 4 Pb, 2 Zr and 2 Ti. Through its 6 O, Zr shares faces with 4 Pb, and corners with 3 Pb and 6 Ti. Through its 6 O, Ti1 shares faces with 3 Pb, an edge with 1 Pb, and corners with 4 Pb, 3 Zr and 2 Ti (Ti–O–Ti 159°). Through its 5 O, Ti2 shares edges with 4 Pb, and corners with 4 Pb, 3 Zr and 2 Ti (Ti–O–Ti 159°).", "Another structure of this formula, one from the Materials Project in space group Pmm2, lies 2 meV per atom above the crystal, which counts as a tie, and has nearly the same volume.", "No moments survive from a start with parallel spins.", "The band gap is indirect, from the zone-boundary point k = (0.5, 0.5, 0.5) to Γ. The least direct gap lies at the zone-boundary point k = (1, 0, 0.5). Here k is in the reciprocal axes of the conventional cell."]}, "run_times": {"relaxation_and_ground_state": ["The learned potential PET-MAD, first guess at the structure, which DFT may not use (15 atoms): 11 s on 4 vCPUs (AMD EPYC).", "r²SCAN single point, 3 runs (15 atoms): from 8 s (36 k-points) to 22 s (48 k-points, spin-polarised) on 4 vCPUs (AMD EPYC), summing to 51 s.", "r²SCAN single point (15 atoms, 240 k-points): 14 s on 16 vCPUs (AMD EPYC).", "r²SCAN relaxation (15 atoms, 48 k-points, 9 steps): 15 s on 16 vCPUs (AMD EPYC).", "r²SCAN relaxation (15 atoms, 36 k-points, 9 steps): 30 s on 4 vCPUs (AMD EPYC).", "r²SCAN single point with band energies (15 atoms, 48 k-points, bands at 106 k-points): 12 s on 16 vCPUs (AMD EPYC).", "r²SCAN single point with band energies (15 atoms, 48 k-points, bands at 44 k-points): 21 s on 4 vCPUs (AMD EPYC).", "r²SCAN+SOC single point with band energies (15 atoms, 36 k-points, bands at 11 k-points): 15 s on 16 vCPUs (AMD EPYC).", "Together these used 22 vCPU-minutes."]}}